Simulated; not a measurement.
{"material": "amorphous Ge₂₄Se₂₉Te₂₇S₂₀", "family": "selector and phase-change alloys", "design": {"base": "Ge", "second": "Te", "second_percent": 27, "third": "S", "third_percent": 20, "fourth": "Se", "fourth_percent": 29}, "nominal_atomic_percent": {"Ge": 24.0, "S": 20.0, "Se": 29.0, "Te": 27.0}, "method": "One cell of this glass, which learned potentials quenched from the melt and DFT then relaxed. One cell's values scatter about the glass's. The melts were cooled under a load, which was chosen to bring six trial glasses near their measured densities. So fast a quench leaves more disorder than a real glass has, and the composition may really crystallise or unmix. VASP then calculated the cells in r²SCAN+rVV10 at one k-point, without spin. A cell counts as relaxed if no force is over 0.15 eV/Å. A learned potential proposes how the ions follow a strain or a field, and directions in which it slides are pinned. That can leave one cell's modulus a fifth too high. The moduli are Voigt's averages, an upper bound. Neighbours are counted within 0.4 Å of the sum of their covalent radii but not across four-membered rings, and their means are over the atoms. The mean bond length averages each kind of bond's median. The formation energy is from the elements' crystals and molecules, whose runs had their own cutoff and k-meshes, with no correction. The electrons' responses are plain r²SCAN's. The spectrum is of independent electrons on a finer mesh, with the empty bands raised by HSE06's shift. Tauc's line is fitted where α is 100,000 to 400,000 per cm. The index is at 1550 nm, from that spectrum alone. The index leaves out the defects' absorption, below the Tauc gap or under 0.25 eV in r²SCAN. A nearly gapless cell's index can be a fifth from the others'.", "check_against_measurements": {"summary": "Against measurements on chalcogenide films and glasses, this method's mean error, and its root-mean-square error in a change, were: density 3% low and 4% (32 cases, and 1 with no value); Young's modulus 14% low and 20% (32 cases); index 7% high and 11% (18 cases); dielectric constant κ 4% high and 24% (8 cases, and 2 with no value); Tauc gap 22% low and 29% (27 cases). Over amorphous materials of all sorts, they were 1% high and 2% for 50 bond lengths, and 1% high and 13% for 53 coordination numbers. Between like materials the Tauc gap did no better than predicting no change. There were too few cases to judge dielectric constant κ. No formation energy or thermal conductivity was compared.", "properties": {"density": {"bar": "met", "least_change_taken_as_resolved": "10%"}, "Young's modulus": {"bar": "missed, with an error in a change of 20%, against a bar of 13% and 44% for predicting no change", "least_change_taken_as_resolved": "22%"}, "refractive index": {"bar": "missed, with an error in a change of 11%, against a bar of 3.5% and 22% for predicting no change", "least_change_taken_as_resolved": "13%"}, "mean bond length": {"bar": "missed, with an error in a change of 2.7% among films, against a bar of 2% and 22% for predicting no change", "least_change_taken_as_resolved": "4%"}, "mean coordination number": {"bar": "missed, with an error in a change of 13% (15% among films), against a bar of 10% and 69% for predicting no change", "least_change_taken_as_resolved": "17%"}}, "failed": {"Tauc gap, between like materials": "an error in a change of 29%, against a bar of 9% and 24% for predicting no change"}}, "atoms_in_the_cell": {"Ge": 24, "S": 20, "Se": 29, "Te": 27}, "density_g_per_cm3": 4.253, "youngs_modulus_gpa": 16.903, "mean_coordination": 2.5, "mean_bond_length_angstrom": 2.43, "formation_energy_ev_per_atom": -0.124, "refractive_index": 2.807, "tauc_gap_ev": 1.183, "bulk_modulus_gpa": 12.847, "shear_modulus_gpa": 6.599, "hse06_gap_between_levels_at_gamma_ev": 0.603, "failures": ["It gave no response to a field. Its ε∞ was very uneven or far too large, as a level in the gap can make it, and is left out."], "structure_from_the_learned_potential": {"cubic_cell_side_angstrom": 14.591, "positions_angstrom": {"Ge": [[10.232, 5.249, 6.89], [12.757, 3.984, 5.104], [5.826, 2.649, 12.503], [0.659, 8.875, 7.558], [10.933, 10.481, 11.32], [9.585, 10.115, 2.68], [4.49, 8.936, 6.567], [8.042, 7.551, 2.022], [3.515, 12.035, 13.767], [4.216, 0.834, 7.293], [5.443, 1.884, 1.048], [2.75, 3.696, 13.369], [11.747, 11.413, 0.387], [12.471, 13.392, 12.221], [5.538, 0.175, 12.827], [7.605, 0.861, 3.751], [9.533, 12.929, 4.826], [3.394, 12.386, 5.22], [11.389, 2.199, 12.748], [8.042, 0.208, 7.563], [8.414, 1.022, 11.196], [2.352, 11.433, 2.483], [12.885, 7.37, 6.529], [13.777, 11.521, 9.458]], "S": [[10.52, 12.646, 11.433], [13.792, 5.95, 5.052], [12.654, 2.706, 14.516], [14.014, 7.235, 8.47], [6.097, 14.434, 0.385], [4.428, 11.719, 3.334], [3.975, 14.555, 5.238], [3.635, 13.761, 12.286], [10.811, 3.66, 11.204], [7.138, 13.8, 11.608], [2.325, 5.725, 14.187], [9.2, 12.958, 7.027], [12.506, 13.46, 14.443], [7.246, 2.882, 10.857], [12.083, 10.071, 9.426], [1.145, 10.65, 8.809], [5.754, 2.018, 3.231], [4.273, 4.035, 11.782], [12.011, 4.612, 8.141], [9.648, 11.68, 1.088]], "Se": [[3.632, 6.241, 4.094], [6.756, 3.495, 14.526], [2.104, 9.15, 1.878], [1.152, 12.147, 4.408], [7.345, 5.545, 3.102], [13.825, 2.864, 3.317], [10.397, 7.922, 2.25], [7.935, 1.891, 5.891], [4.168, 11.293, 7.125], [5.911, 14.33, 8.543], [14.406, 12.17, 11.64], [12.904, 2.815, 7.173], [2.032, 13.005, 0.768], [13.795, 9.434, 5.777], [12.791, 0.951, 11.309], [2.52, 7.553, 7.044], [0.925, 2.649, 12.309], [10.596, 10.822, 4.697], [7.383, 13.09, 3.818], [7.335, 9.563, 3.102], [8.977, 9.187, 11.013], [12.959, 13.353, 8.201], [3.111, 2.117, 0.562], [9.49, 0.935, 13.311], [9.658, 0.898, 9.205], [7.667, 7.708, 14.283], [10.453, 4.245, 4.722], [11.867, 9.649, 13.336], [10.546, 7.59, 6.702]], "Te": [[11.475, 4.196, 1.427], [11.288, 0.082, 3.986], [9.642, 1.259, 2.152], [5.24, 8.579, 13.935], [0.606, 4.41, 10.484], [0.898, 4.868, 1.45], [2.103, 0.506, 8.834], [4.988, 5.501, 2.089], [2.551, 9.975, 12.556], [4.654, 3.352, 6.678], [8.049, 4.679, 8.007], [13.229, 6.394, 1.174], [7.826, 10.625, 9.222], [0.357, 9.578, 14.584], [5.798, 11.2, 0.101], [0.275, 14.422, 6.856], [6.122, 6.918, 9.67], [13.236, 10.403, 2.202], [14.193, 6.413, 12.104], [4.289, 8.712, 3.898], [1.483, 2.007, 4.46], [11.778, 7.058, 10.939], [9.967, 5.592, 12.388], [5.536, 11.083, 10.558], [4.151, 8.766, 9.828], [6.576, 7.018, 6.924], [1.988, 3.864, 6.471]]}}, "structure_relaxed_by_dft": {"cubic_cell_side_angstrom": 14.69, "positions_angstrom": {"Ge": [[10.426, 5.167, 7.174], [13.044, 3.868, 5.505], [5.797, 2.531, 12.56], [0.657, 9.157, 7.495], [11.091, 10.689, 11.121], [9.696, 10.294, 2.369], [4.586, 8.92, 6.464], [8.12, 7.694, 1.777], [3.388, 12.163, 13.937], [4.233, 0.712, 7.302], [5.539, 1.841, 1.042], [2.71, 3.58, 13.596], [11.874, 11.656, 0.049], [12.404, 13.786, 12.047], [5.516, 0.086, 12.965], [7.639, 0.807, 3.768], [9.575, 12.944, 4.78], [3.588, 12.346, 5.315], [11.064, 2.456, 12.84], [8.001, 14.651, 7.57], [8.282, 0.808, 11.183], [2.381, 11.434, 2.61], [13.064, 7.379, 6.667], [13.8, 11.932, 9.14]], "S": [[10.468, 12.783, 11.503], [14.103, 5.832, 5.412], [12.425, 2.746, 14.587], [14.238, 7.518, 8.585], [6.145, 14.455, 0.414], [4.51, 11.73, 3.346], [4.071, 14.527, 5.246], [3.533, 13.887, 12.482], [9.883, 4.179, 12.04], [7.007, 13.709, 11.691], [2.398, 5.608, 14.516], [9.104, 12.775, 6.964], [12.651, 13.716, 14.272], [7.066, 2.629, 10.763], [12.154, 10.421, 9.167], [1.12, 11.049, 8.575], [5.827, 2.006, 3.231], [4.173, 3.888, 11.925], [12.146, 4.576, 8.516], [9.766, 11.881, 0.787]], "Se": [[3.894, 6.183, 4.058], [6.861, 3.384, 14.529], [2.089, 9.154, 1.936], [1.304, 12.0, 4.655], [7.597, 5.667, 2.894], [14.112, 2.757, 3.693], [10.485, 8.131, 1.772], [7.882, 1.732, 5.971], [4.542, 11.234, 7.152], [5.867, 14.207, 8.565], [14.38, 12.701, 11.313], [13.157, 2.745, 7.592], [1.936, 13.032, 0.929], [13.841, 9.411, 5.686], [12.503, 1.348, 11.249], [2.524, 7.779, 7.048], [0.759, 2.675, 12.618], [10.764, 10.902, 4.402], [7.465, 13.116, 3.678], [7.458, 9.7, 2.902], [9.204, 9.269, 10.791], [12.985, 13.687, 7.817], [3.197, 1.986, 0.632], [9.412, 0.814, 13.267], [9.59, 0.694, 9.214], [7.421, 7.832, 14.18], [10.753, 4.121, 5.035], [12.139, 9.891, 13.121], [10.733, 7.51, 6.878]], "Te": [[11.555, 4.196, 1.627], [11.244, 0.209, 4.284], [9.725, 1.247, 2.255], [5.016, 8.648, 14.449], [0.763, 4.386, 10.732], [1.017, 4.827, 1.718], [2.077, 0.495, 8.776], [5.181, 5.444, 2.027], [2.349, 10.186, 12.598], [4.749, 3.244, 6.719], [8.116, 4.63, 8.06], [13.405, 6.273, 1.398], [7.59, 10.71, 9.445], [0.353, 9.529, 14.668], [5.643, 11.31, 0.26], [0.3, 0.295, 6.644], [6.077, 6.717, 9.58], [13.328, 10.673, 1.966], [14.681, 6.622, 12.123], [4.409, 8.712, 3.823], [1.798, 2.452, 4.813], [12.213, 7.144, 11.007], [10.646, 6.222, 13.041], [5.675, 10.257, 11.446], [4.093, 8.649, 9.883], [6.566, 7.023, 6.882], [2.2, 4.223, 6.912]]}}, "run_times": ["melt and quench on a learned NEP in LAMMPS, and an anneal on PET-MAD-S 1.6, 6 runs (100 atoms): 1,181 to 1,398 s each on 4 vCPUs (AMD EPYC).", "r²SCAN+rVV10 relaxation in VASP, 6 runs (100 atoms): 699 to 1,874 s each on 16 vCPUs (AMD EPYC, Intel Xeon).", "r²SCAN response to a field in VASP, 3 runs (100 atoms): 1,752 to 4,318 s each on 16 vCPUs (AMD EPYC, Intel Xeon).", "r²SCAN+rVV10 force constants in VASP, 3 runs (100 atoms): 894 to 2,289 s each on 16 vCPUs (AMD EPYC).", "r²SCAN+rVV10 elastic constants in VASP, 6 runs (100 atoms): 812 to 1,559 s each on 16 vCPUs (AMD EPYC, Intel Xeon).", "HSE06 levels in VASP, 4 runs (100 atoms): 222 to 351 s each on 16 vCPUs (AMD EPYC, Intel Xeon).", "r²SCAN optical spectrum in VASP, 4 runs (100 atoms): 404 to 1,103 s each on 16 vCPUs (AMD EPYC, Intel Xeon).", "r²SCAN response to a field in VASP, with no result: 17,619 s on 16 vCPUs (AMD EPYC)."]}